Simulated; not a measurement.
{"material": "amorphous Si₀.₉La₀.₁O₁.₁₉N₀.₅₁ on GaN", "family": "amorphous insulators on GaN and silicon carbide", "design": {"channel": "GaN", "host": "Si", "guest": "La", "share": 0.1, "nitrogen": 0.3}, "what": "one cell of amorphous Si₀.₉La₀.₁O₁.₁₉N₀.₅₁", "formula": "La4N22O51Si39", "method": "Quenched from the melt with the learned potential PET-MAD, which also gave the vibrations, and relaxed with its cell in r²SCAN (our DFT code). The gap with vibrations is from one snapshot, so its difference from the gap at rest is noisy. A gap is at Γ. It passes over one filled level for every 20 anions, and up to as many empty ones that are spread over fewer than ten atoms. The optical permittivity is from r²SCAN in VASP.", "check_against_measurements": {"summary": "Barriers for holes were compared with 18 photoemission values from three groups, mostly of simple oxides on GaN. A change of insulator within one group's values was 0.63 eV off, against 1.03 eV for predicting no change, but among the metal oxides alone it was hardly better than predicting no change. Barriers for electrons failed the same check (1.6 eV off, no better than no change), and oxynitrides, the interface's own dipole and the other properties are unchecked.", "properties": {"barrier for holes": {"bar": "missed, with an error in a change of 0.63 eV, where 0.5 was allowed and predicting no change gives 1.03", "least_change_taken_as_resolved": "0.65 eV"}}, "failed": {"barrier for electrons": "an error in a change of 1.63 eV, against a bar of 0.50 and 1.60 for predicting no change"}}, "known_limit": "Against 12 measured cases on GaN and SiC, ten of this method's conduction edges were within about 0.8 eV, as often high as low. MgO's was about 3 eV too low, and that of an oxide of Al and Ti 1.5 eV too high. So a change in the barrier for electrons between insulators was no better than predicting none.", "caveats": ["By our own rule, a cell is partly crystallised if its cations' strongest Bragg peak is over half a perfect crystal's. Glassy ones have 0.15 to 0.4 of it, and some lie between.", "The hybrid's gaps of these glasses can miss those of real films by about 2 eV either way. Silica's is 9.9 eV against a measured 8.9 (Afanas'ev and Stesmans, 2000), and MgO's barriers on GaN are 2.3 eV for holes and 0.1 for electrons, against a measured 1.2 and 2.8 (Supardan and colleagues, 2019)."], "quench_ps": 13.8, "partly_crystallised": false, "density_g_cm3": 2.782, "optical_permittivity_zz": 2.823, "gap_ev": {"r2scan": 4.239, "hse06": 5.239, "dielectric_dependent_pbe0": 6.929, "dielectric_dependent_pbe0_with_vibrations": 6.546}, "cations": {"La": {"anions_around": 6.5, "median_bond_angstrom": 2.556}, "Si": {"anions_around": 3.974, "median_bond_angstrom": 1.65}}, "largest_force_left_ev_angstrom": 0.045, "structure_from_learned_potential": {"lattice_angstrom": [[11.82, 0.0, 0.0], [0.0, 11.82, 0.0], [0.0, 0.0, 11.82]], "sites_fractional": [["N", 0.023, 0.9403, 0.1815], ["O", 0.1768, 0.1382, 0.8702], ["N", 0.9193, 0.844, 0.9713], ["O", 0.9208, 0.874, 0.5712], ["N", 0.5568, 0.2537, 0.2816], ["O", 0.5506, 0.5311, 0.2873], ["O", 0.3309, 0.8535, 0.8841], ["Si", 0.9901, 0.533, 0.5219], ["O", 0.9855, 0.4584, 0.1818], ["O", 0.8354, 0.0424, 0.0828], ["O", 0.682, 0.5981, 0.6656], ["N", 0.4916, 0.7122, 0.3933], ["O", 0.0493, 0.4485, 0.6145], ["N", 0.2222, 0.9727, 0.0514], ["Si", 0.1622, 0.4127, 0.6877], ["O", 0.7557, 0.449, 0.8185], ["Si", 0.1451, 0.0791, 0.9888], ["Si", 0.3183, 0.8734, 0.0194], ["O", 0.9274, 0.1759, 0.515], ["O", 0.5531, 0.6673, 0.1096], ["O", 0.4365, 0.1028, 0.9179], ["Si", 0.4072, 0.7299, 0.5021], ["Si", 0.4691, 0.1451, 0.288], ["Si", 0.8036, 0.735, 0.2602], ["Si", 0.7433, 0.1283, 0.0287], ["O", 0.8022, 0.8074, 0.1443], ["Si", 0.8049, 0.7658, 0.0131], ["O", 0.7734, 0.1611, 0.6767], ["O", 0.4559, 0.9208, 0.0434], ["Si", 0.9089, 0.8706, 0.8286], ["Si", 0.0754, 0.2143, 0.8094], ["Si", 0.1232, 0.4542, 0.1834], ["O", 0.0964, 0.8135, 0.3586], ["O", 0.1318, 0.8067, 0.5805], ["Si", 0.8001, 0.1376, 0.5439], ["O", 0.993, 0.0092, 0.3934], ["La", 0.498, 0.7237, 0.918], ["O", 0.9156, 0.4611, 0.4278], ["N", 0.8143, 0.6258, 0.0067], ["O", 0.1303, 0.1407, 0.1139], ["Si", 0.4316, 0.9876, 0.5027], ["N", 0.8079, 0.9775, 0.8105], ["Si", 0.6037, 0.6324, 0.3657], ["N", 0.7514, 0.0035, 0.4978], ["N", 0.7466, 0.3802, 0.2867], ["La", 0.4147, 0.0012, 0.7549], ["O", 0.4266, 0.854, 0.5573], ["O", 0.1389, 0.1717, 0.4342], ["N", 0.5178, 0.0254, 0.3742], ["Si", 0.4898, 0.0577, 0.0326], ["Si", 0.037, 0.0986, 0.4872], ["Si", 0.6968, 0.3646, 0.1466], ["La", 0.5001, 0.8343, 0.229], ["N", 0.8416, 0.5962, 0.2355], ["N", 0.1543, 0.4713, 0.8274], ["O", 0.3802, 0.5381, 0.1336], ["O", 0.3469, 0.1859, 0.3392], ["Si", 0.6368, 0.511, 0.7626], ["N", 0.609, 0.5673, 0.893], ["O", 0.2267, 0.6198, 0.9831], ["Si", 0.7073, 0.8707, 0.82], ["Si", 0.2538, 0.1021, 0.3986], ["O", 0.4231, 0.6218, 0.5851], ["O", 0.2186, 0.0166, 0.2912], ["O", 0.28, 0.7177, 0.4448], ["O", 0.4494, 0.0969, 0.1587], ["Si", 0.5174, 0.543, 0.1534], ["Si", 0.0423, 0.8975, 0.6268], ["O", 0.7798, 0.1782, 0.9058], ["O", 0.5222, 0.4574, 0.7029], ["O", 0.9653, 0.1431, 0.7741], ["O", 0.0747, 0.0277, 0.5994], ["O", 0.582, 0.4297, 0.1053], ["Si", 0.8125, 0.5003, 0.3453], ["O", 0.0269, 0.879, 0.7621], ["Si", 0.1517, 0.0149, 0.1748], ["O", 0.1778, 0.5867, 0.1936], ["Si", 0.078, 0.4235, 0.9463], ["N", 0.2997, 0.028, 0.5065], ["O", 0.0303, 0.3024, 0.9045], ["Si", 0.9937, 0.8949, 0.3179], ["O", 0.1404, 0.2765, 0.7075], ["O", 0.0183, 0.0315, 0.9665], ["O", 0.5779, 0.8758, 0.7827], ["Si", 0.1428, 0.7359, 0.4622], ["N", 0.6924, 0.2019, 0.4685], ["Si", 0.6174, 0.0666, 0.4818], ["O", 0.6698, 0.7349, 0.294], ["N", 0.5273, 0.0512, 0.5916], ["Si", 0.398, 0.5216, 0.6798], ["N", 0.7148, 0.5689, 0.4369], ["Si", 0.7589, 0.6362, 0.5605], ["O", 0.8104, 0.7785, 0.7833], ["O", 0.8921, 0.6112, 0.5826], ["O", 0.6267, 0.0569, 0.0261], ["O", 0.6906, 0.8202, 0.953], ["O", 0.7194, 0.2366, 0.1078], ["Si", 0.7378, 0.5241, 0.9388], ["Si", 0.2525, 0.5647, 0.8641], ["Si", 0.6656, 0.2822, 0.3565], ["Si", 0.8957, 0.5325, 0.0989], ["O", 0.1754, 0.3931, 0.2913], ["La", 0.2646, 0.4963, 0.417], ["N", 0.867, 0.8287, 0.3532], ["N", 0.2859, 0.4478, 0.6255], ["Si", 0.2788, 0.6336, 0.1119], ["O", 0.16, 0.4068, 0.057], ["O", 0.7333, 0.7707, 0.5351], ["O", 0.7865, 0.4354, 0.058], ["Si", 0.8137, 0.872, 0.4867], ["Si", 0.9438, 0.9598, 0.0584], ["O", 0.9806, 0.5105, 0.9824], ["N", 0.0966, 0.6032, 0.4614], ["Si", 0.8312, 0.1181, 0.7934], ["N", 0.3697, 0.5929, 0.8023], ["N", 0.3278, 0.7663, 0.1157]]}, "structure_after_r2scan": {"lattice_angstrom": [[11.907, 0.024, -0.181], [0.024, 11.825, 0.092], [-0.181, 0.092, 11.767]], "sites_fractional": [["N", 0.0218, 0.9356, 0.1849], ["O", 0.1732, 0.1446, 0.8825], ["N", 0.9153, 0.8465, 0.9748], ["O", 0.9235, 0.8661, 0.5718], ["N", 0.5481, 0.259, 0.2833], ["O", 0.5589, 0.526, 0.2743], ["O", 0.3282, 0.8636, 0.8819], ["Si", 0.9897, 0.5321, 0.5217], ["O", 0.9937, 0.475, 0.1851], ["O", 0.8348, 0.0439, 0.0836], ["O", 0.6817, 0.5917, 0.659], ["N", 0.4813, 0.69, 0.3858], ["O", 0.0474, 0.4462, 0.6163], ["N", 0.2216, 0.9716, 0.0579], ["Si", 0.1604, 0.4124, 0.692], ["O", 0.7494, 0.4471, 0.8235], ["Si", 0.1423, 0.08, 0.998], ["Si", 0.318, 0.8774, 0.018], ["O", 0.932, 0.1734, 0.5166], ["O", 0.5579, 0.6701, 0.1034], ["O", 0.4349, 0.106, 0.9142], ["Si", 0.4082, 0.7242, 0.4973], ["Si", 0.4663, 0.1462, 0.286], ["Si", 0.7973, 0.7343, 0.2614], ["Si", 0.7423, 0.1299, 0.0267], ["O", 0.7933, 0.8082, 0.145], ["Si", 0.8011, 0.7698, 0.0138], ["O", 0.7766, 0.1649, 0.6718], ["O", 0.4555, 0.9242, 0.0442], ["Si", 0.9059, 0.8705, 0.8303], ["Si", 0.0719, 0.2177, 0.8154], ["Si", 0.1292, 0.4586, 0.185], ["O", 0.0914, 0.8152, 0.3692], ["O", 0.1336, 0.7997, 0.5923], ["Si", 0.8049, 0.1362, 0.541], ["O", 0.9877, 0.0096, 0.3927], ["La", 0.4965, 0.7315, 0.9135], ["O", 0.9162, 0.46, 0.4266], ["N", 0.8151, 0.6303, 0.0061], ["O", 0.1284, 0.1356, 0.1251], ["Si", 0.4409, 0.9856, 0.4997], ["N", 0.8071, 0.9786, 0.8054], ["Si", 0.6012, 0.6237, 0.3612], ["N", 0.7559, 0.0014, 0.4984], ["N", 0.7467, 0.3782, 0.283], ["La", 0.4142, 0.0119, 0.7478], ["O", 0.4416, 0.8487, 0.5414], ["O", 0.1415, 0.1632, 0.4364], ["N", 0.5196, 0.0252, 0.3714], ["Si", 0.4899, 0.0608, 0.0308], ["Si", 0.0381, 0.0938, 0.4876], ["Si", 0.7023, 0.3674, 0.1401], ["La", 0.4976, 0.8331, 0.2298], ["N", 0.8357, 0.5966, 0.2354], ["N", 0.1521, 0.4736, 0.8292], ["O", 0.3876, 0.5382, 0.114], ["O", 0.3436, 0.1777, 0.3357], ["Si", 0.635, 0.5134, 0.7618], ["N", 0.614, 0.581, 0.8859], ["O", 0.2217, 0.6259, 0.9809], ["Si", 0.7055, 0.8737, 0.8152], ["Si", 0.2564, 0.0955, 0.4032], ["O", 0.4187, 0.6212, 0.5895], ["O", 0.2197, 0.0036, 0.3009], ["O", 0.2772, 0.7213, 0.4479], ["O", 0.4497, 0.101, 0.1549], ["Si", 0.5232, 0.5432, 0.1408], ["Si", 0.0426, 0.8907, 0.6324], ["O", 0.7769, 0.1775, 0.9022], ["O", 0.5188, 0.4574, 0.7081], ["O", 0.9647, 0.1439, 0.7778], ["O", 0.0767, 0.0197, 0.6007], ["O", 0.5882, 0.4317, 0.0913], ["Si", 0.8106, 0.4987, 0.344], ["O", 0.0244, 0.8752, 0.7682], ["Si", 0.1515, 0.0072, 0.1824], ["O", 0.1936, 0.5858, 0.1954], ["Si", 0.0751, 0.4279, 0.9469], ["N", 0.3112, 0.0288, 0.5157], ["O", 0.0254, 0.3078, 0.9053], ["Si", 0.9886, 0.8936, 0.3213], ["O", 0.1381, 0.2768, 0.7135], ["O", 0.0167, 0.033, 0.9709], ["O", 0.5758, 0.8793, 0.7769], ["Si", 0.1422, 0.7347, 0.4705], ["N", 0.6964, 0.1982, 0.4619], ["Si", 0.6224, 0.0649, 0.48], ["O", 0.6652, 0.7341, 0.299], ["N", 0.5364, 0.0483, 0.5897], ["Si", 0.3946, 0.5215, 0.6862], ["N", 0.714, 0.5627, 0.4353], ["Si", 0.7593, 0.6321, 0.5576], ["O", 0.8072, 0.7797, 0.784], ["O", 0.8924, 0.6089, 0.5808], ["O", 0.6255, 0.0605, 0.0253], ["O", 0.6885, 0.826, 0.9498], ["O", 0.7201, 0.2385, 0.1045], ["Si", 0.7385, 0.5299, 0.9375], ["Si", 0.25, 0.5668, 0.8656], ["Si", 0.6638, 0.2817, 0.3512], ["Si", 0.8979, 0.5382, 0.0989], ["O", 0.178, 0.3935, 0.2949], ["La", 0.2643, 0.4975, 0.4238], ["N", 0.863, 0.8277, 0.3537], ["N", 0.2836, 0.446, 0.6326], ["Si", 0.2853, 0.6343, 0.1069], ["O", 0.1586, 0.409, 0.0593], ["O", 0.7337, 0.7672, 0.533], ["O", 0.7923, 0.4389, 0.0576], ["Si", 0.8143, 0.8687, 0.4875], ["Si", 0.9422, 0.961, 0.0605], ["O", 0.9791, 0.5146, 0.9815], ["N", 0.0969, 0.6024, 0.4659], ["Si", 0.8312, 0.1194, 0.7919], ["N", 0.3669, 0.5936, 0.8067], ["N", 0.3334, 0.7669, 0.1121]]}, "run_times": ["r²SCAN and HSE06 on the channel's crystal in our DFT code (4 atoms): 11 s on 16 vCPUs (Intel Xeon).", "melt, quench and vibrations of the glass with PET-MAD, 6 runs (116 atoms): 2,713 to 3,152 s each on 4 vCPUs (AMD EPYC).", "r²SCAN relaxation of the glass in our DFT code, 6 runs (116 atoms): 167 to 418 s each on 16 vCPUs (AMD EPYC, Intel Xeon).", "levels of the glass in our DFT code, once with HSE06 and twice with dielectric-dependent PBE0, 6 runs (116 atoms): 195 to 285 s each on 16 vCPUs (AMD EPYC).", "melt and quench of the insulator on the channel with PET-MAD, 10 runs (305 atoms): 1,014 to 4,996 s each on 16 vCPUs (AMD EPYC, Intel Xeon).", "r²SCAN relaxation of the stack in our DFT code, 10 runs (395 atoms): 495 to 1,679 s each on 16 vCPUs (AMD EPYC, Intel Xeon)."]}